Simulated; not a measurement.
{"series": "Added Cl atoms in amorphous InGaZnO₄ of low density (5.53 g/cm³)", "what_changes": "the site", "about": "These values are gathered from the members' own records, and the series may have further members that aren't given here. A pair of members is compared in the methods that have both. The methods disagree on it if two put it in opposite orders, each by more than any stated margin, and it's otherwise too close to tell if one is within that margin. Signs are counted likewise. A percentage is null where the mean size is within the margin. Agreement between methods doesn't show that they're right.", "quantities": [{"quantity": "the formation energy at charge −1, in eV", "methods_and_checks": ["Plane-wave PAW DFT in our DFT code, in periodic amorphous cells of about 72 metal atoms that a learned potential quenched and r²SCAN relaxed. r²SCAN found the structures, and the hybrids are single points there. DD-PBE0 has 1/ε∞ of exact exchange, and HISS is a double range-separated hybrid. Each site is an O that was chosen at random, apart from its cell's others. \"HSE06, relaxed\" is no single point, but has each structure converged again in HSE06. At each charge DFT relaxed starting structures about the site. Where a first round of those gave a form of the wanted sort, with an even number of electrons, a learned potential proposed more. The lowest form of that sort was taken, which needn't be the lowest in the cell. Where hops were searched, it then settled, step by step, into any lower minimum that it reaches with its charge kept, either over less than 0.2 eV or, if that minimum is no hop away, by a way no higher than its lowest hop. The film wasn't annealed about it. Only the ion Cl⁻ was searched, between the film's atoms or in the place of an O that it pushes out. The first starts lay within about 3.5 Å of the chosen O, and were followed wherever they relaxed to. A formation energy has the Fermi level at the same method's conduction edge, counts Cl from ½Cl₂ at rest, and has Kumagai and Oba's correction for a charge's images. A site that has no such form, as one that traps nothing, has no value. At 30 sites of ten such defects in three compositions, r²SCAN's search was repeated with up to twice the starts and other random shakes. Of their 55 forms, 51 kept their energy within 0.05 eV. The other four differed by 0.3 to 0.5 eV (20 to 35% of r²SCAN's mean gap), two each way, so a search can miss a lower form. In cells four times as large, relaxed again in r²SCAN at the lower cutoff and with no new search, 55 formation energies moved by 0.13 eV, and 39 levels by 0.12 (root mean squares; both about 9% of that gap). Those of charged added O, of two holes and of two trapped electrons moved by up to 0.5. At the same structures, 16 r²SCAN levels differed in VASP by 0.04 eV, and 47 formation energies by 0.08 (root mean squares; 3 and 6% of that gap). No energy or level of this defect in an amorphous film was compared with a measurement, so those and their trends with composition are unchecked. In crystals, the enthalpies of making ZnCl₂, GaCl₃ and InCl₃ from their metals' oxides and Cl₂, with O₂ given off, were compared with measured ones, at 298 K and with r²SCAN's harmonic modes. HSE06's were 0.06 eV off for each Cl (a root mean square; 25% of these small enthalpies), within our bar of 0.2 eV, r²SCAN's 28%, DD-PBE0's 24% and HISS's 9%. HSE06's changes between metals were off by 12% of the measured changes, within our bar of 50%. None has dispersion, which would lower these open crystals, so errors may cancel there. HSE06's gap of amorphous InGaZnO₄ is 21% under measured ones, and DD-PBE0's and HISS's are 8 to 9% over."], "members": [{"member": "cell 1, site 111", "note": "Its own metals are InZn2. A form of it settled lower while its hops were searched.", "r²SCAN": -1.46, "HSE06": -1.45, "DD-PBE0": -1.98, "HISS": -2.04, "HSE06, relaxed": -1.48}, {"member": "cell 2, site 166", "note": "Its own metals are InZn2.", "r²SCAN": -0.62, "HSE06": -0.46, "DD-PBE0": -0.98, "HISS": -0.96, "HSE06, relaxed": -0.49}, {"member": "cell 3, site 116", "note": "Its own metals are Zn2.", "r²SCAN": -1.59, "HSE06": -1.44, "DD-PBE0": -1.89, "HISS": -1.75, "HSE06, relaxed": -1.44}, {"member": "cell 4, site 130", "note": "Its own metals are In2Ga.", "r²SCAN": -1.49, "HSE06": -1.32, "DD-PBE0": -1.81, "HISS": -1.67, "HSE06, relaxed": -1.35}, {"member": "cell 5, site 152", "note": "Its own metals are GaZn.", "r²SCAN": -0.98, "HSE06": -0.86, "DD-PBE0": -1.36, "HISS": -1.32, "HSE06, relaxed": -0.9}, {"member": "cell 6, site 156", "note": "Its own metals are Zn.", "r²SCAN": -1.23, "HSE06": -1.18, "DD-PBE0": -1.66, "HISS": -1.59, "HSE06, relaxed": -1.21}, {"member": "cell 7, site 136", "note": "Its own metals are In2.", "r²SCAN": -1.33, "HSE06": -1.19, "DD-PBE0": -1.7, "HISS": -1.67}, {"member": "cell 8, site 85", "note": "Its own metals are Zn2. A form of it settled lower while its hops were searched.", "r²SCAN": -1.62, "HSE06": -1.42, "DD-PBE0": -1.93, "HISS": -1.87, "HSE06, relaxed": -1.45}], "agreement": {"margin": 0.05, "all methods": {"on_each_member's_sign": {"agree": 8, "disagree": 0}, "on_each_pair's_order": {"agree": 22, "disagree": 2, "too_close_to_tell": 4}}, "HSE06 against r²SCAN": {"on_each_member's_sign": {"agree": 8, "disagree": 0}, "on_each_pair's_order": {"agree": 23, "disagree": 0, "too_close_to_tell": 5}, "mean_difference": 0.125, "mean_absolute_difference_as_percent_of_the_mean_size": 9.7, "mean_absolute_difference_in_changes_between_members_as_percent_of_their_mean_size": 18.8}, "DD-PBE0 against r²SCAN": {"on_each_member's_sign": {"agree": 8, "disagree": 0}, "on_each_pair's_order": {"agree": 23, "disagree": 1, "too_close_to_tell": 4}, "mean_difference": -0.374, "mean_absolute_difference_as_percent_of_the_mean_size": 29.0, "mean_absolute_difference_in_changes_between_members_as_percent_of_their_mean_size": 21.3}, "HISS against r²SCAN": {"on_each_member's_sign": {"agree": 8, "disagree": 0}, "on_each_pair's_order": {"agree": 23, "disagree": 2, "too_close_to_tell": 3}, "mean_difference": -0.319, "mean_absolute_difference_as_percent_of_the_mean_size": 24.7, "mean_absolute_difference_in_changes_between_members_as_percent_of_their_mean_size": 37.5}, "HSE06, relaxed against r²SCAN": {"on_each_member's_sign": {"agree": 7, "disagree": 0}, "on_each_pair's_order": {"agree": 17, "disagree": 0, "too_close_to_tell": 4}, "mean_difference": 0.0957, "mean_absolute_difference_as_percent_of_the_mean_size": 7.9, "mean_absolute_difference_in_changes_between_members_as_percent_of_their_mean_size": 19.9}}}, {"quantity": "the barrier of the lowest hop found at charge −1 (Cl moves to another place), in eV", "methods_and_checks": ["Plane-wave PAW DFT in our DFT code, in periodic amorphous cells of about 72 metal atoms that a learned potential quenched and r²SCAN relaxed. r²SCAN found the structures, and the hybrids are single points there. DD-PBE0 has 1/ε∞ of exact exchange, and HISS is a double range-separated hybrid. Each site is an O that was chosen at random, apart from its cell's others. \"HSE06, relaxed\" is no single point, but has each structure converged again in HSE06. At each charge DFT relaxed starting structures about the site. Where a first round of those gave a form of the wanted sort, with an even number of electrons, a learned potential proposed more. The lowest form of that sort was taken, which needn't be the lowest in the cell. Where hops were searched, it then settled, step by step, into any lower minimum that it reaches with its charge kept, either over less than 0.2 eV or, if that minimum is no hop away, by a way no higher than its lowest hop. The film wasn't annealed about it. Only the ion Cl⁻ was searched, between the film's atoms or in the place of an O that it pushes out. The first starts lay within about 3.5 Å of the chosen O, and were followed wherever they relaxed to. A hop moves the defect by over 1.5 Å, or changes which anions are bonded to each other. It keeps its charge all the way, and in r²SCAN has a barrier back of at least 0.15 eV. Ways on which the charge leaves for a band weren't aimed at, and don't count. A move of under 2.5 Å counts only if the ion both loses a metal and gains one. Changing places with an O was hardly searched. A hop may only cross the void that it's in, and leaving that can take several times as much, so the lowest doesn't show how mobile it is. A hop's barrier is r²SCAN's highest saddle over the start, with no zero-point energy or correction for images. Where it has several, those within 0.1 eV of that one were tested too, and some lower ones, as where its prefactor is large. Its rate adds the waiting time over any of them that lengthens the wait by a quarter or more in some method. An untested one may still be the slowest. A rate is along that one way, and counts no time in any minimum but the start. A hop's end may fall further. A single hop may be undone, so these aren't the activation energies of diffusion. A hop is a site's lowest of its sort in r²SCAN, even where the defect would sooner ionise. A site has no value where none of that sort was converged, and may have none where its search suggests a lower one, so those that have one needn't be typical. Nor has it one in a method in which the hop is shallow, with a filled level at its start or a counted saddle over the conduction edge or within 0.3 eV of it. Of a site's hops that end with the same sort of bonds among anions, only the lowest counts, and none does where a lower way was left unjoined. At 14 sites of seven such defects in two compositions, r²SCAN's search was repeated with about twice the starts and paths. Two, of F and Cl in an O's place, found lower starts and hadn't ended. Of the others' 14 lowest barriers, eight stayed within 0.05 eV, and six fell, by 3 to 23%, so a lower hop is often missed. Converged again in cells four times as large, in r²SCAN at the lower cutoff, 13 barriers moved by 0.06 eV (root mean square; 4% of their mean), and one of them by about 20%. Another, which moves 26 atoms, didn't converge there. At the same structures, 94 r²SCAN barriers, none of them O₂'s, differed in VASP by 0.05 eV (root mean square; 4% of their mean), and the oxide ion's by 9%. Against the RPA at the same structures, 131 barriers of F, Cl, N₂ and the oxide ion differed by 8% in r²SCAN, 4% in HSE06, 5% in DD-PBE0 and 14% in HISS (root mean squares, over their mean of 1.3 eV). These defects' prefactors weren't tested, and nor was the harmonic approximation. We know of no measured barrier or rate that is surely this defect's, so these values are unchecked."], "members": [{"member": "cell 1, site 111", "note": "Its own metals are InZn2. It starts from a lower form than the first search's, into which it settled.", "r²SCAN": 1.41, "HSE06": 1.38, "DD-PBE0": 1.37, "HISS": 1.36, "HSE06, relaxed": 1.39}, {"member": "cell 2, site 166", "note": "Its own metals are InZn2.", "r²SCAN": 1.5, "HSE06": 1.47, "DD-PBE0": 1.47, "HISS": 1.41, "HSE06, relaxed": 1.44}, {"member": "cell 3, site 116", "note": "Its own metals are Zn2.", "r²SCAN": 0.48, "HSE06": 0.48, "DD-PBE0": 0.51, "HISS": 0.57, "HSE06, relaxed": 0.48}, {"member": "cell 4, site 130", "note": "Its own metals are InGa.", "r²SCAN": 1.37, "HSE06": 1.41, "DD-PBE0": 1.41, "HISS": 1.41, "HSE06, relaxed": 1.4}, {"member": "cell 5, site 152", "note": "Its own metals are GaZn.", "r²SCAN": 0.84, "HSE06": 0.79, "DD-PBE0": 0.77, "HISS": 0.78, "HSE06, relaxed": 0.81}, {"member": "cell 6, site 156", "note": "Its own metals are Zn.", "r²SCAN": 0.53, "HSE06": 0.72, "DD-PBE0": 0.78, "HISS": 0.99, "HSE06, relaxed": 0.72}, {"member": "cell 7, site 136", "note": "Its own metals are In2.", "r²SCAN": 0.79, "HSE06": 0.86, "DD-PBE0": 0.88, "HISS": 0.92, "HSE06, relaxed": 0.85}, {"member": "cell 8, site 85", "note": "Its own metals are Zn2. It starts from a lower form than the first search's, into which it settled.", "r²SCAN": 1.15, "HSE06": 1.28, "DD-PBE0": 1.3, "HISS": 1.42, "HSE06, relaxed": 1.28}], "agreement": {"margin": 0.05, "all methods": {"on_each_member's_sign": {"agree": 8, "disagree": 0}, "on_each_pair's_order": {"agree": 18, "disagree": 3, "too_close_to_tell": 7}}, "HSE06 against r²SCAN": {"on_each_member's_sign": {"agree": 8, "disagree": 0}, "on_each_pair's_order": {"agree": 25, "disagree": 0, "too_close_to_tell": 3}, "mean_difference": 0.04, "mean_absolute_difference_as_percent_of_the_mean_size": 6.7, "mean_absolute_difference_in_changes_between_members_as_percent_of_their_mean_size": 20.8}, "DD-PBE0 against r²SCAN": {"on_each_member's_sign": {"agree": 8, "disagree": 0}, "on_each_pair's_order": {"agree": 24, "disagree": 0, "too_close_to_tell": 4}, "mean_difference": 0.0525, "mean_absolute_difference_as_percent_of_the_mean_size": 8.7, "mean_absolute_difference_in_changes_between_members_as_percent_of_their_mean_size": 26.2}, "HISS against r²SCAN": {"on_each_member's_sign": {"agree": 8, "disagree": 0}, "on_each_pair's_order": {"agree": 18, "disagree": 3, "too_close_to_tell": 7}, "mean_difference": 0.0987, "mean_absolute_difference_as_percent_of_the_mean_size": 14.7, "mean_absolute_difference_in_changes_between_members_as_percent_of_their_mean_size": 44.8}, "HSE06, relaxed against r²SCAN": {"on_each_member's_sign": {"agree": 8, "disagree": 0}, "on_each_pair's_order": {"agree": 23, "disagree": 0, "too_close_to_tell": 5}, "mean_difference": 0.0375, "mean_absolute_difference_as_percent_of_the_mean_size": 6.4, "mean_absolute_difference_in_changes_between_members_as_percent_of_their_mean_size": 20.8}}}]}